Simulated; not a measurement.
{"formula": "MgVAlO4", "space_group": "I4_1/amd", "property": "random alloy", "of": {"alloy": "Mg(V1-xAlx)2O4", "x": 0.5}, "method": {"name": "r²SCAN+U (U = 1 eV on V) on a special quasirandom cell of 56 atoms, at 0 K and without the entropy of mixing; the gap is HSE06's without spin–orbit coupling, from that cell's highest filled level to its lowest empty one", "program": "The DFT code, and icet 4.0 for the arrangement", "known_error": "In our tests on seven magnetic oxides of Ti or V, HSE06's gap was 0.9 to 2.2 eV wider than the measured one."}, "notes": ["The gap is that of one small arrangement, whose outermost levels may lie on a few atoms, so it can differ in a larger cell.", "r²SCAN+U can choose the wrong magnetic order for an end member, or give one to a crystal that really has none.", "The distances are means over each shared site's 6 nearest atoms.", "The formation energy is relative to hcp Mg, fcc Al, V's fitted energy and O₂'s fitted energy."], "structure": {"origin_choice": 2, "cell": {"a": 5.851, "c": 8.25}, "sites": [["Mg", "4a", 0, 0.75, 0.125], [{"V": 0.5, "Al": 0.5}, "8d", 0, 0, 0.5], ["O", "16h", 0, 0.0245, 0.2617]], "relaxed_in": "r²SCAN+U", "starting_structure": "one between the relaxed MgV2O4 and MgAl2O4, both begun in the structure of MgV2O4, which is a measured one from the Crystallography Open Database"}, "values": {"band_gap_eV": 2.89, "mixing_energy_meV_per_atom": 13.8, "interaction_parameter_eV_per_shared_site": 0.193, "formation_energy_eV_per_atom": -3.006, "net_spin_moment_μB_per_atom": 0.0, "mean_sizes_of_spin_moments_in_atomic_spheres_μB": {"V": 1.52}, "density_g_per_cm3": 3.91, "volume_Å3_per_atom": 10.09, "volume_above_vegards_law_percent": 0.4, "mean_nearest_neighbour_distances_Å": {"V–O": 2.02, "Al–O": 1.92}}, "ground_state": {"method": "r²SCAN+U", "program": "dft", "energy_above_hull_meV_per_atom": 14}, "notes_on_the_results": {"notes": ["The cell's spins were started in the antiferromagnetic order that was found for MgV2O4, with its ions' orbitals filled as in the end members. No other start was tried, so a lower state may exist, and a real alloy's spins may be disordered. The mixing energy is taken from each end member's own lowest state, which for MgAl2O4 has no moments.", "The structure is the supercell's average, in MgV2O4's symmetry, and the atoms lie up to 0.14 Å from its sites. A learned potential took the relaxation's first steps, and DFT finished it."]}, "run_times": {"this_property": ["r²SCAN+U single point (14 atoms, 4×4×4 k-mesh, spin-polarised): 11 s on 4 vCPUs (AMD EPYC).", "r²SCAN+U search for the lowest filling of the orbitals, 3 runs (spin-polarised, light settings): from 22 s (28 atoms, 8 k-points) to 4.5 min (14 atoms, 16 k-points) on 4 vCPUs (AMD EPYC), summing to 6.6 min.", "r²SCAN+U single point, 14 runs: from 6 s (14 atoms, 4×4×4 k-mesh, light settings) to 37 s (14 atoms, 4×4×4 k-mesh, spin-polarised) on 4 vCPUs (AMD EPYC), summing to 4.5 min.", "r²SCAN+U single point, 2 runs (28 atoms, 32 k-points, spin-polarised, light settings): 10 s each on 16 vCPUs (AMD EPYC).", "r²SCAN+U relaxation (14 atoms, 4×4×4 k-mesh, spin-polarised, 7 steps): 19 s on 4 vCPUs (AMD EPYC).", "r²SCAN+U relaxation, 5 runs (spin-polarised): from 8 s (14 atoms, 288 k-points, 2 steps) to 26 s (28 atoms, 36 k-points, 8 steps) on 16 vCPUs, summing to 83 s.", "r²SCAN+U single point with band energies, 2 runs (28 atoms, 144 k-points, spin-polarised): 22 s (bands at 53 k-points) and 26 s (bands at 25 k-points) on 16 vCPUs (AMD EPYC).", "The learned potential PET-MAD, first guess at the structure, which DFT may not use (28 atoms): 15 s on 4 vCPUs (AMD EPYC).", "r²SCAN single point, 4 runs: from 9 s (14 atoms, 7×7×7 k-mesh) to 24 s (28 atoms, 36 k-points, spin-polarised) on 4 vCPUs (Intel Xeon), summing to 75 s.", "r²SCAN relaxation, 2 runs (28 atoms, 36 k-points, 6 steps): 8 to 11 s each on 16 vCPUs (Intel Xeon).", "r²SCAN relaxation (28 atoms, 36 k-points, 2 steps): 15 s on 4 vCPUs (Intel Xeon).", "r²SCAN single point with band energies, 2 runs (14 atoms, 7×7×7 k-mesh): 8 s (bands at 9 k-points) and 10 s (bands at 33 k-points) on 4 vCPUs (Intel Xeon).", "The learned potential PET-OMat, relaxations of the shaken end members, with the choice of their supercell (56 atoms): 29 s on 4 vCPUs (AMD EPYC).", "icet and the learned potential PET-OMat, search for a special quasirandom structure, and its relaxation to start DFT from (56 atoms): 37 s on 4 vCPUs (AMD EPYC).", "r²SCAN+U relaxation, unconverged (56 atoms, 3×3×3 k-mesh, spin-polarised, 6 steps): 3.2 min on 16 vCPUs (AMD EPYC).", "r²SCAN+U relaxation (56 atoms, 3×3×3 k-mesh, spin-polarised, 5 steps): 2.4 min on 16 vCPUs (Intel Xeon).", "r²SCAN+U single point (56 atoms, 96 k-points, spin-polarised): 5.0 min on 16 vCPUs (Intel Xeon).", "r²SCAN+U single point with band energies, 2 runs (56 atoms, 96 k-points, spin-polarised): 4.7 min (bands at 14 k-points) and 11 min (bands at 97 k-points) on 16 vCPUs (Intel Xeon).", "HSE06 single point (56 atoms, 18 k-points, spin-polarised): 6.0 min on 32 vCPUs (Intel Xeon).", "Together these used 12 vCPU-hours.", "Its runs, timed or not, include those on its pure end members."]}}